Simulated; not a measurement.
{"formula": "La2Mn3Cu9P7", "space_group": "P-6", "property": "relaxed structure and formation energy", "method": {"name": "r²SCAN", "program": "dft", "known_error": "On magnetic metals in our tests, it missed measured formation enthalpies by 0.08 eV per atom and volumes by 2% on average. Its competing phases and elements may have used any of our builds. Put on one zero, their energies agreed within 0.13 meV per atom in nine of ten, but about one magnetic run in fifty ended in another state."}, "notes": ["A learned potential took the relaxation's first steps, and DFT finished it. No distortion of lower symmetry was looked for, except any that an order of spins or orbitals brings, so the crystal may be unstable against one.", "The hull is built from a list of measured and predicted phases of these elements, in the same method. Most of those were relaxed by a learned potential and then loosely by DFT, which in a few left the potential's cell as it was.", "In our tests the cohesive energies of 22 transition metals missed by 0.4 eV per atom on average, and a compound carries its elements' errors in proportion.", "The states at the Fermi level are averaged over about 0.1 eV.", "A label such as La1 counts that element's sites, in the structure's order.", "Our list of phases has no other structure of this formula, so none was compared.", "r²SCAN can give a metal moments that are too large, or that the real one lacks, and can choose the wrong order."], "caution": "Some of these results are doubtful; see the notes after them.", "structure": {"cell": {"a": 9.596, "c": 3.894}, "sites": [["La", "1a", 0, 0, 0], ["La", "1d", "1/3", "2/3", 0.5], ["Mn", "3j", 0.4497, 0.212, 0], ["Cu", "3j", 0.0888, 0.7098, 0], ["Cu", "3k", 0.0345, 0.2811, 0.5], ["Cu", "3k", 0.5078, 0.4532, 0.5], ["P", "1f", "2/3", "1/3", 0.5], ["P", "3j", 0.076, 0.4464, 0], ["P", "3k", 0.2517, 0.2195, 0.5]], "relaxed_in": "r²SCAN", "before_relaxation": {"source": "a measured one from the Crystallography Open Database", "space_group": "P-6", "cell": {"a": 9.644, "c": 3.903}, "sites": [["La", "1a", 0, 0, 0], ["La", "1d", "1/3", "2/3", 0.5], ["Mn", "3j", 0.447, 0.2097, 0], ["Cu", "3j", 0.0906, 0.7133, 0], ["Cu", "3k", 0.0383, 0.2823, 0.5], ["Cu", "3k", 0.5066, 0.4531, 0.5], ["P", "1f", "2/3", "1/3", 0.5], ["P", "3j", 0.0773, 0.4498, 0], ["P", "3k", 0.2511, 0.2172, 0.5]]}}, "values": {"formation_energy_eV_per_atom": -0.587, "energy_above_hull_meV_per_atom": 0, "cohesive_energy_eV_per_atom": 4.22, "band_gap_eV": 0.0, "states_at_fermi_level_per_eV_per_atom": 0.07, "unenhanced_sommerfeld_coefficient_mJ_per_K2_per_mol_of_atoms": 0.17, "density_g_per_cm3": 6.58, "volume_Å3_per_atom": 14.79, "magnetic_order": "ferrimagnetic", "kind_of_order_is_decided_in_this_method": false, "net_moment_μB_per_formula_unit": 4.83, "dimensions_of_bonding": 3, "is_polar": false, "nearest_neighbours_Å": {"Cu–P": 2.32, "Mn–P": 2.47, "La–P": 3.0}, "neighbours": {"La1": "6 P at 3.00 Å, 9 Cu (6 at 3.21 and 3 at 3.29 Å), 3 Mn at 3.74 Å and 2 La at 3.89 Å [LaP₆ trigonal prism; 3 more P at 3.97 Å]", "La2": "6 P at 3.02 Å, 12 Cu (9 at 3.23 and 3 at 3.36 Å) and 2 La at 3.89 Å [LaP₆ trigonal prism; 3 more P at 3.96 Å]", "Mn": "5 P (1 at 2.47, 2 at 2.66 and 2 at 2.75 Å), 7 Cu at 2.71 to 2.93 Å and 2 Mn at 3.13 Å", "Cu1": "4 P (2 at 2.39, 1 at 2.44 and 1 at 2.47 Å), 4 Cu (2 at 2.68 and 2 at 2.90 Å), 1 Mn at 2.71 Å and 3 La (2 at 3.23 and 1 at 3.29 Å) [CuP₄ tetrahedron]", "Cu2": "4 P (1 at 2.41, 2 at 2.42 and 1 at 2.43 Å), 3 Cu (1 at 2.56 and 2 at 2.90 Å), 2 Mn at 2.93 Å and 3 La (2 at 3.21 and 1 at 3.36 Å) [CuP₄ tetrahedron, angles 106 to 114°]", "Cu3": "4 P (1 at 2.32, 1 at 2.36 and 2 at 2.47 Å), 3 Cu (1 at 2.56 and 2 at 2.68 Å), 4 Mn (2 at 2.86 and 2 at 2.89 Å) and 1 La at 3.23 Å [CuP₄ tetrahedron, angles 99 to 114°]", "P1": "3 Cu at 2.32 Å and 6 Mn at 2.66 Å [PCu₃Mn₆ tricapped trigonal prism]", "P2": "6 Cu (2 at 2.42, 1 at 2.44 and 3 at 2.47 Å), 1 Mn at 2.47 Å and 2 La at 3.02 Å", "P3": "5 Cu at 2.36 to 2.43 Å, 2 Mn at 2.75 Å and 2 La at 3.00 Å"}, "lowest_mixture_of_other_formulas": [{"formula": "La5Cu19P12", "space_group": "Cm", "share_of_atoms": 0.49, "formation_energy_eV_per_atom": -0.617, "structure_is_by_analogy": true}, {"formula": "MnCu2P", "space_group": "I4_1/amd", "share_of_atoms": 0.34, "formation_energy_eV_per_atom": -0.297, "structure_is_from": "our own calculations"}, {"formula": "MnP", "space_group": "Pnma", "share_of_atoms": 0.116, "formation_energy_eV_per_atom": -0.558, "structure_is_from": "the Materials Project"}, {"formula": "LaP", "space_group": "Fm-3m", "share_of_atoms": 0.054, "formation_energy_eV_per_atom": -1.823, "structure_is_from": "the Materials Project"}], "energy_above_that_mixture_meV_per_atom": -20}, "measured": ["Measured at 173 K: a = 9.644 Å and c = 3.903 Å (Stoyko et al., Inorganic Chemistry, 2013; COD 4333625). The relaxed volume is 1.2% smaller. In the measured cell, the relaxed fractional coordinates put every atom within 0.04 Å of its measured place.", "Measured: volume 14.97 Å³/atom (173 K, diffraction)."], "notes_on_the_results": {"notes": ["Through its 6 P, La1 shares faces with 2 La, edges with 3 Mn and 9 Cu, and corners with 6 Mn and 12 Cu. Through its 6 P, La2 shares faces with 2 La, edges with 12 Cu, and corners with 6 Mn and 12 Cu. Through its 5 P, Mn shares edges with 1 La, 4 Mn and 7 Cu, and corners with 4 La, 4 Mn (Mn–P–Mn 140°) and 8 Cu. Through its 4 P, Cu1 shares edges with 3 La, 1 Mn and 4 Cu, and corners with 2 La, 4 Mn and 10 Cu (Cu–P–Cu 109 to 131°). Through its 4 P, Cu2 shares edges with 3 La, 2 Mn and 3 Cu, and corners with 2 La, 2 Mn and 12 Cu (Cu–P–Cu 107 to 145°). Through its 4 P, Cu3 shares edges with 1 La, 4 Mn and 3 Cu, and corners with 4 La, 2 Mn and 10 Cu (Cu–P–Cu 104 to 145°).", "The formation energy is relative to double hcp La, antiferromagnetic δ-Mn (lower in r²SCAN than its usual form), fcc Cu and black P (measured enthalpies usually start from red P or else from white P, which lies higher).", "The relaxed crystal is itself among the listed phases, one from the Materials Project, and the Materials Project or the COD lists a sample in its space group.", "The magnetic order is undecided, since the lowest states are too close to rank with confidence.", "A non-collinear magnetic order, of which none was calculated, is likely to be lower.", "In its magnetic order, a distortion shifts atoms by up to 0.03 Å, which is averaged out in the structure that is given."]}, "run_times": {"relaxation_and_ground_state": ["r²SCAN single point (21 atoms, 54 k-points, spin-polarised): 44 s on 4 vCPUs (AMD EPYC).", "r²SCAN single point, 12 runs (spin-polarised): from 21 s (21 atoms, 160 k-points, light settings) to 3.9 min (42 atoms, 80 k-points, light settings) on 16 vCPUs, summing to 18 min.", "r²SCAN relaxation, 3 runs (spin-polarised): from 50 s (21 atoms, 160 k-points, 6 steps) to 2.8 min (42 atoms, 72 k-points, 5 steps) on 16 vCPUs (AMD EPYC), summing to 5.4 min.", "r²SCAN single point with band energies (21 atoms, 468 k-points, bands at 216 k-points, spin-polarised): 4.7 min on 16 vCPUs (AMD EPYC).", "Together these used 7.6 vCPU-hours."]}}